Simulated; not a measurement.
{"formula": "HgCl", "space_group": "I4/mmm", "property": "relaxed structure and ground state", "method": {"name": "r²SCAN", "program": "ABINIT 10.8.3", "in_general": "The crystal is relaxed with density functional theory in ABINIT, a plane-wave PAW code, using r²SCAN, a meta-GGA functional, with spin. DFT starts from a learned potential's guess (PET-MAD or PET-OMat) where that lies near the starting structure, and from the starting structure too where the guess goes far. A few collinear magnetic orders are tried wherever a moment survives, and the relaxation keeps the starting symmetry unless such an order lowers it. All this is at 0 K, for perfectly ordered crystals, without zero-point energy, spin–orbit coupling, a Hubbard U or long-range dispersion forces. ABINIT's PAW files are the JTH set, which was made with PBE."}, "values": {"volume_Å3_per_atom": 28.23, "density_g_per_cm3": 6.94, "formation_energy_eV_per_atom": -0.695, "band_gap_eV": 2.81, "least_direct_gap_eV": 3.38, "magnetic_order": "none"}, "structure": {"cell": {"a": 4.518, "c": 11.065}, "sites": [["Hg", "4e", 0, 0, 0.1162], ["Cl", "4e", 0, 0, 0.3379]], "relaxed_in": "r²SCAN", "starting_structure": "a measured one from the Crystallography Open Database", "before_relaxation": {"space_group": "I4/mmm", "cell": {"a": 4.479, "c": 10.905}, "sites": [["Hg", "4e", 0, 0, 0.119], ["Cl", "4e", 0, 0, 0.3356]]}}, "measured": ["Measured at an unlisted temperature: a = 4.479 Å and c = 10.905 Å (Calos et al., Zeitschrift für Kristallographie 187, 305, 1989; COD 9008395). The relaxed volume is 3.2% larger. In the measured cell, the relaxed fractional coordinates put every atom within 0.04 Å of its measured place."], "notes_on_the_results": {"notes": ["Relaxed HgCl: space group I4/mmm, 4 atoms in the primitive cell, 28.23 Å³ per atom, 6.94 g/cm³", "Neighbours: Hg has 5 Cl (1 at 2.45 and 4 at 3.23 Å) and 1 Hg at 2.57 Å. Cl has 5 Hg (1 at 2.45 and 4 at 3.23 Å).", "The strongest bonds, judged by their lengths, form separate Hg₂Cl₂ groups, and the shortest contact between those is Hg–Cl at 3.23 Å.", "Formation energy: −0.695 eV per atom, from solid Hg (space group R-3m) and Cl₂ molecules.", "Magnetism: no moments survive from a start with parallel spins.", "Band gap (r²SCAN): 2.81 eV, indirect, from the zone-boundary point k = (0.5, 0, 0.5) to a point near k = (0.02, 0.02, 0.65). The least direct gap is 3.38 eV, at a point near k = (0, 0, 0.86). Here k is in the reciprocal axes of the conventional cell."]}, "run_times": {"this_calculation": ["ABINIT, r²SCAN single point (4 atoms, 75 k-points, spin-polarised, light settings): 3.1 min on 16 vCPUs (AMD EPYC).", "The learned potential PET-OMat, finite-difference Hessian to precondition DFT's relaxation, 2 runs (4 atoms): 9 to 11 s each on 4 vCPUs.", "ABINIT, r²SCAN relaxation, 2 runs (4 atoms, 3 steps): 7.2 min (75 k-points) and 9.1 min (200 k-points) on 16 vCPUs (AMD EPYC).", "ABINIT, r²SCAN single point with band energies (4 atoms, 75 k-points, bands at 99 k-points): 2.6 min on 16 vCPUs (AMD EPYC).", "Together these used 5.9 vCPU-hours."]}}